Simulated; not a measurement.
{"series": "on several surfaces: SiMe₂(NMe₂)₂ binds at X–H and loses Me as CH₄", "what_changes": "the surface", "about": "These values are gathered from the members' own records, and the series may have further members that aren't given here. A pair of members is compared in the methods that have both. The methods disagree on it if two put it in opposite orders, each by more than any stated margin, and it's otherwise too close to tell if one is within that margin. Signs are counted likewise. A percentage is null where the mean size is within the margin. Agreement between methods doesn't show that they're right.", "quantities": [{"quantity": "the barrier from the lowest earlier minimum on the surface to the saddle, in eV", "methods_and_checks": [{"for": ["amorphous SiO₂ with 4.1 OH per nm²"], "about": "Plane-wave PAW DFT on slabs in the DFT code, with no zero-point terms. A learned potential proposed the structures, r²SCAN+rVV10 converged them, and any other method is a single point on those. This sort of step missed our check against measurements. Against 4 measured apparent activation energies, of silanes with silica's OH and of water with Al–CH₃, with zero-point terms added, r²SCAN+rVV10 was off by 0.27 eV on average (31% of their mean size), and too low in 2. On the same structures the error was 0.26 eV (30%) in HSE06-D3(BJ), 0.28 eV (33%) in rev-vdW-DF2, 0.48 eV (56%) in RPBE. Of 5 differences over 0.3 eV between those cases, r²SCAN+rVV10 had the right sign in 3, and was off by 0.45 eV (55%) on average. One reference was measured in supercritical CO₂, and one is our slope through two measured rates. No barrier of a metal precursor, or on a nitride, was checked. As a rough test of energies, one molecule's ligand exchanges in r²SCAN+rVV10 released this share of a whole cycle's measured heat, which includes the film's condensation: 72% for Al₂O₃. RPBE has no dispersion term, so can put a state that dispersion binds, as it does a large adsorbed molecule, far too high. The methods' agreement is therefore also counted without it."}, {"for": ["α-cristobalite SiO₂(101) with 4.9 single silanols per nm²", "β-Si₃N₄(0001) with 6.0 NH₂ and 6.0 NH per nm²"], "about": "Plane-wave PAW DFT on slabs in the DFT code, with no zero-point terms. A learned potential proposed the structures, r²SCAN+rVV10 converged them, and any other method is a single point on those. This sort of step missed our check against measurements. Against 4 measured apparent activation energies, of silanes with silica's OH and of water with Al–CH₃, with zero-point terms added, r²SCAN+rVV10 was off by 0.27 eV on average (31% of their mean size), and too low in 2. On the same structures the error was 0.26 eV (30%) in HSE06-D3(BJ), 0.28 eV (33%) in rev-vdW-DF2, 0.48 eV (56%) in RPBE. Of 5 differences over 0.3 eV between those cases, r²SCAN+rVV10 had the right sign in 3, and was off by 0.45 eV (55%) on average. One reference was measured in supercritical CO₂, and one is our slope through two measured rates. No barrier of a metal precursor, or on a nitride, was checked. As a rough test of energies, one molecule's ligand exchanges in r²SCAN+rVV10 released this share of a whole cycle's measured heat, which includes the film's condensation: 72% for Al₂O₃. RPBE has no dispersion term, so can put a state that dispersion binds, as it does a large adsorbed molecule, far too high. The methods' agreement is therefore also counted without it. A value “on a cluster” is a hybrid's on the slab, corrected to the named method on a cluster that is cut from it, and so isn't independent of that hybrid's."}], "members": [{"member": "amorphous SiO₂ with 4.1 OH per nm²", "note": "No path was found."}, {"member": "α-cristobalite SiO₂(101) with 4.9 single silanols per nm²", "r²SCAN+rVV10": 2.03, "CCSD(T) on a cluster": 2.14, "HSE06-D3(BJ)": 2.13, "rev-vdW-DF2": 1.93, "RPBE": 2.13, "ωB97M-V": 2.04}, {"member": "β-Si₃N₄(0001) with 6.0 NH₂ and 6.0 NH per nm²", "r²SCAN+rVV10": 2.66, "CCSD(T) on a cluster": 2.71, "HSE06-D3(BJ)": 2.65, "rev-vdW-DF2": 2.7, "RPBE": 3.4, "ωB97M-V": 2.71}], "agreement": {"margin": 0.03, "all methods but CCSD(T) on a cluster and RPBE": {"on_each_member's_sign": {"agree": 2, "disagree": 0}, "on_each_pair's_order": {"agree": 1, "disagree": 0}}, "all methods": {"on_each_member's_sign": {"agree": 2, "disagree": 0}, "on_each_pair's_order": {"agree": 1, "disagree": 0}}, "HSE06-D3(BJ) against r²SCAN+rVV10": {"on_each_member's_sign": {"agree": 2, "disagree": 0}, "on_each_pair's_order": {"agree": 1, "disagree": 0}, "mean_difference": 0.045, "mean_absolute_difference_as_percent_of_the_mean_size": 2.3, "mean_absolute_difference_in_changes_between_members_as_percent_of_their_mean_size": 17.5}, "rev-vdW-DF2 against r²SCAN+rVV10": {"on_each_member's_sign": {"agree": 2, "disagree": 0}, "on_each_pair's_order": {"agree": 1, "disagree": 0}, "mean_difference": -0.03, "mean_absolute_difference_as_percent_of_the_mean_size": 3.0, "mean_absolute_difference_in_changes_between_members_as_percent_of_their_mean_size": 22.2}, "ωB97M-V against r²SCAN+rVV10": {"on_each_member's_sign": {"agree": 2, "disagree": 0}, "on_each_pair's_order": {"agree": 1, "disagree": 0}, "mean_difference": 0.03, "mean_absolute_difference_as_percent_of_the_mean_size": 1.3, "mean_absolute_difference_in_changes_between_members_as_percent_of_their_mean_size": 6.3}, "CCSD(T) on a cluster against r²SCAN+rVV10": {"on_each_member's_sign": {"agree": 2, "disagree": 0}, "on_each_pair's_order": {"agree": 1, "disagree": 0}, "mean_difference": 0.08, "mean_absolute_difference_as_percent_of_the_mean_size": 3.4, "mean_absolute_difference_in_changes_between_members_as_percent_of_their_mean_size": 9.5}, "RPBE against r²SCAN+rVV10": {"on_each_member's_sign": {"agree": 2, "disagree": 0}, "on_each_pair's_order": {"agree": 1, "disagree": 0}, "mean_difference": 0.42, "mean_absolute_difference_as_percent_of_the_mean_size": 17.9, "mean_absolute_difference_in_changes_between_members_as_percent_of_their_mean_size": 101.6}}}, {"quantity": "the largest rise on the whole way from the reactants to the products, any desorption included, in eV", "methods_and_checks": [{"for": ["amorphous SiO₂ with 4.1 OH per nm²"], "about": "Plane-wave PAW DFT on slabs in the DFT code, with no zero-point terms. A learned potential proposed the structures, r²SCAN+rVV10 converged them, and any other method is a single point on those. This sort of step missed our check against measurements. Against 4 measured apparent activation energies, of silanes with silica's OH and of water with Al–CH₃, with zero-point terms added, r²SCAN+rVV10 was off by 0.27 eV on average (31% of their mean size), and too low in 2. On the same structures the error was 0.26 eV (30%) in HSE06-D3(BJ), 0.28 eV (33%) in rev-vdW-DF2, 0.48 eV (56%) in RPBE. Of 5 differences over 0.3 eV between those cases, r²SCAN+rVV10 had the right sign in 3, and was off by 0.45 eV (55%) on average. One reference was measured in supercritical CO₂, and one is our slope through two measured rates. No barrier of a metal precursor, or on a nitride, was checked. As a rough test of energies, one molecule's ligand exchanges in r²SCAN+rVV10 released this share of a whole cycle's measured heat, which includes the film's condensation: 72% for Al₂O₃. RPBE has no dispersion term, so can put a state that dispersion binds, as it does a large adsorbed molecule, far too high. The methods' agreement is therefore also counted without it."}, {"for": ["α-cristobalite SiO₂(101) with 4.9 single silanols per nm²", "β-Si₃N₄(0001) with 6.0 NH₂ and 6.0 NH per nm²"], "about": "Plane-wave PAW DFT on slabs in the DFT code, with no zero-point terms. A learned potential proposed the structures, r²SCAN+rVV10 converged them, and any other method is a single point on those. This sort of step missed our check against measurements. Against 4 measured apparent activation energies, of silanes with silica's OH and of water with Al–CH₃, with zero-point terms added, r²SCAN+rVV10 was off by 0.27 eV on average (31% of their mean size), and too low in 2. On the same structures the error was 0.26 eV (30%) in HSE06-D3(BJ), 0.28 eV (33%) in rev-vdW-DF2, 0.48 eV (56%) in RPBE. Of 5 differences over 0.3 eV between those cases, r²SCAN+rVV10 had the right sign in 3, and was off by 0.45 eV (55%) on average. One reference was measured in supercritical CO₂, and one is our slope through two measured rates. No barrier of a metal precursor, or on a nitride, was checked. As a rough test of energies, one molecule's ligand exchanges in r²SCAN+rVV10 released this share of a whole cycle's measured heat, which includes the film's condensation: 72% for Al₂O₃. RPBE has no dispersion term, so can put a state that dispersion binds, as it does a large adsorbed molecule, far too high. The methods' agreement is therefore also counted without it. A value “on a cluster” is a hybrid's on the slab, corrected to the named method on a cluster that is cut from it, and so isn't independent of that hybrid's."}], "members": [{"member": "amorphous SiO₂ with 4.1 OH per nm²", "note": "No path was found."}, {"member": "α-cristobalite SiO₂(101) with 4.9 single silanols per nm²", "r²SCAN+rVV10": 2.03, "CCSD(T) on a cluster": 2.14, "HSE06-D3(BJ)": 2.13, "rev-vdW-DF2": 1.93, "RPBE": 2.18, "ωB97M-V": 2.04}, {"member": "β-Si₃N₄(0001) with 6.0 NH₂ and 6.0 NH per nm²", "r²SCAN+rVV10": 2.66, "CCSD(T) on a cluster": 2.71, "HSE06-D3(BJ)": 2.65, "rev-vdW-DF2": 2.7, "RPBE": 3.72, "ωB97M-V": 2.71}], "agreement": {"margin": 0.03, "all methods but CCSD(T) on a cluster and RPBE": {"on_each_member's_sign": {"agree": 2, "disagree": 0}, "on_each_pair's_order": {"agree": 1, "disagree": 0}}, "all methods": {"on_each_member's_sign": {"agree": 2, "disagree": 0}, "on_each_pair's_order": {"agree": 1, "disagree": 0}}, "HSE06-D3(BJ) against r²SCAN+rVV10": {"on_each_member's_sign": {"agree": 2, "disagree": 0}, "on_each_pair's_order": {"agree": 1, "disagree": 0}, "mean_difference": 0.045, "mean_absolute_difference_as_percent_of_the_mean_size": 2.3, "mean_absolute_difference_in_changes_between_members_as_percent_of_their_mean_size": 17.5}, "rev-vdW-DF2 against r²SCAN+rVV10": {"on_each_member's_sign": {"agree": 2, "disagree": 0}, "on_each_pair's_order": {"agree": 1, "disagree": 0}, "mean_difference": -0.03, "mean_absolute_difference_as_percent_of_the_mean_size": 3.0, "mean_absolute_difference_in_changes_between_members_as_percent_of_their_mean_size": 22.2}, "ωB97M-V against r²SCAN+rVV10": {"on_each_member's_sign": {"agree": 2, "disagree": 0}, "on_each_pair's_order": {"agree": 1, "disagree": 0}, "mean_difference": 0.03, "mean_absolute_difference_as_percent_of_the_mean_size": 1.3, "mean_absolute_difference_in_changes_between_members_as_percent_of_their_mean_size": 6.3}, "CCSD(T) on a cluster against r²SCAN+rVV10": {"on_each_member's_sign": {"agree": 2, "disagree": 0}, "on_each_pair's_order": {"agree": 1, "disagree": 0}, "mean_difference": 0.08, "mean_absolute_difference_as_percent_of_the_mean_size": 3.4, "mean_absolute_difference_in_changes_between_members_as_percent_of_their_mean_size": 9.5}, "RPBE against r²SCAN+rVV10": {"on_each_member's_sign": {"agree": 2, "disagree": 0}, "on_each_pair's_order": {"agree": 1, "disagree": 0}, "mean_difference": 0.605, "mean_absolute_difference_as_percent_of_the_mean_size": 25.8, "mean_absolute_difference_in_changes_between_members_as_percent_of_their_mean_size": 144.4}}}, {"quantity": "the saddle's energy from the gas, in eV", "methods_and_checks": [{"for": ["amorphous SiO₂ with 4.1 OH per nm²"], "about": "Plane-wave PAW DFT on slabs in the DFT code, with no zero-point terms. A learned potential proposed the structures, r²SCAN+rVV10 converged them, and any other method is a single point on those. This sort of step missed our check against measurements. Against 4 measured apparent activation energies, of silanes with silica's OH and of water with Al–CH₃, with zero-point terms added, r²SCAN+rVV10 was off by 0.27 eV on average (31% of their mean size), and too low in 2. On the same structures the error was 0.26 eV (30%) in HSE06-D3(BJ), 0.28 eV (33%) in rev-vdW-DF2, 0.48 eV (56%) in RPBE. Of 5 differences over 0.3 eV between those cases, r²SCAN+rVV10 had the right sign in 3, and was off by 0.45 eV (55%) on average. One reference was measured in supercritical CO₂, and one is our slope through two measured rates. No barrier of a metal precursor, or on a nitride, was checked. As a rough test of energies, one molecule's ligand exchanges in r²SCAN+rVV10 released this share of a whole cycle's measured heat, which includes the film's condensation: 72% for Al₂O₃. RPBE has no dispersion term, so can put a state that dispersion binds, as it does a large adsorbed molecule, far too high. The methods' agreement is therefore also counted without it."}, {"for": ["α-cristobalite SiO₂(101) with 4.9 single silanols per nm²", "β-Si₃N₄(0001) with 6.0 NH₂ and 6.0 NH per nm²"], "about": "Plane-wave PAW DFT on slabs in the DFT code, with no zero-point terms. A learned potential proposed the structures, r²SCAN+rVV10 converged them, and any other method is a single point on those. This sort of step missed our check against measurements. Against 4 measured apparent activation energies, of silanes with silica's OH and of water with Al–CH₃, with zero-point terms added, r²SCAN+rVV10 was off by 0.27 eV on average (31% of their mean size), and too low in 2. On the same structures the error was 0.26 eV (30%) in HSE06-D3(BJ), 0.28 eV (33%) in rev-vdW-DF2, 0.48 eV (56%) in RPBE. Of 5 differences over 0.3 eV between those cases, r²SCAN+rVV10 had the right sign in 3, and was off by 0.45 eV (55%) on average. One reference was measured in supercritical CO₂, and one is our slope through two measured rates. No barrier of a metal precursor, or on a nitride, was checked. As a rough test of energies, one molecule's ligand exchanges in r²SCAN+rVV10 released this share of a whole cycle's measured heat, which includes the film's condensation: 72% for Al₂O₃. RPBE has no dispersion term, so can put a state that dispersion binds, as it does a large adsorbed molecule, far too high. The methods' agreement is therefore also counted without it. A value “on a cluster” is a hybrid's on the slab, corrected to the named method on a cluster that is cut from it, and so isn't independent of that hybrid's."}], "members": [{"member": "amorphous SiO₂ with 4.1 OH per nm²", "note": "No path was found."}, {"member": "α-cristobalite SiO₂(101) with 4.9 single silanols per nm²", "r²SCAN+rVV10": 1.04, "CCSD(T) on a cluster": 1.18, "HSE06-D3(BJ)": 1.14, "rev-vdW-DF2": 1.02, "RPBE": 2.18, "ωB97M-V": 1.09}, {"member": "β-Si₃N₄(0001) with 6.0 NH₂ and 6.0 NH per nm²", "r²SCAN+rVV10": 2.06, "CCSD(T) on a cluster": 2.07, "HSE06-D3(BJ)": 2.0, "rev-vdW-DF2": 2.16, "RPBE": 3.72, "ωB97M-V": 2.06}], "agreement": {"margin": 0.03, "all methods but CCSD(T) on a cluster and RPBE": {"on_each_member's_sign": {"agree": 2, "disagree": 0}, "on_each_pair's_order": {"agree": 1, "disagree": 0}}, "all methods": {"on_each_member's_sign": {"agree": 2, "disagree": 0}, "on_each_pair's_order": {"agree": 1, "disagree": 0}}, "HSE06-D3(BJ) against r²SCAN+rVV10": {"on_each_member's_sign": {"agree": 2, "disagree": 0}, "on_each_pair's_order": {"agree": 1, "disagree": 0}, "mean_difference": 0.02, "mean_absolute_difference_as_percent_of_the_mean_size": 5.2, "mean_absolute_difference_in_changes_between_members_as_percent_of_their_mean_size": 15.7}, "rev-vdW-DF2 against r²SCAN+rVV10": {"on_each_member's_sign": {"agree": 2, "disagree": 0}, "on_each_pair's_order": {"agree": 1, "disagree": 0}, "mean_difference": 0.04, "mean_absolute_difference_as_percent_of_the_mean_size": 3.9, "mean_absolute_difference_in_changes_between_members_as_percent_of_their_mean_size": 11.8}, "ωB97M-V against r²SCAN+rVV10": {"on_each_member's_sign": {"agree": 2, "disagree": 0}, "on_each_pair's_order": {"agree": 1, "disagree": 0}, "mean_difference": 0.025, "mean_absolute_difference_as_percent_of_the_mean_size": 1.6, "mean_absolute_difference_in_changes_between_members_as_percent_of_their_mean_size": 4.9}, "CCSD(T) on a cluster against r²SCAN+rVV10": {"on_each_member's_sign": {"agree": 2, "disagree": 0}, "on_each_pair's_order": {"agree": 1, "disagree": 0}, "mean_difference": 0.075, "mean_absolute_difference_as_percent_of_the_mean_size": 4.8, "mean_absolute_difference_in_changes_between_members_as_percent_of_their_mean_size": 12.7}, "RPBE against r²SCAN+rVV10": {"on_each_member's_sign": {"agree": 2, "disagree": 0}, "on_each_pair's_order": {"agree": 1, "disagree": 0}, "mean_difference": 1.4, "mean_absolute_difference_as_percent_of_the_mean_size": 90.3, "mean_absolute_difference_in_changes_between_members_as_percent_of_their_mean_size": 51.0}}}, {"quantity": "the adsorption energy, in eV", "methods_and_checks": [{"for": ["amorphous SiO₂ with 4.1 OH per nm²"], "about": "Plane-wave PAW DFT on slabs in the DFT code, with no zero-point terms. A learned potential proposed the structures, r²SCAN+rVV10 converged them, and any other method is a single point on those. This sort of step missed our check against measurements. Against 4 measured apparent activation energies, of silanes with silica's OH and of water with Al–CH₃, with zero-point terms added, r²SCAN+rVV10 was off by 0.27 eV on average (31% of their mean size), and too low in 2. On the same structures the error was 0.26 eV (30%) in HSE06-D3(BJ), 0.28 eV (33%) in rev-vdW-DF2, 0.48 eV (56%) in RPBE. Of 5 differences over 0.3 eV between those cases, r²SCAN+rVV10 had the right sign in 3, and was off by 0.45 eV (55%) on average. One reference was measured in supercritical CO₂, and one is our slope through two measured rates. No barrier of a metal precursor, or on a nitride, was checked. As a rough test of energies, one molecule's ligand exchanges in r²SCAN+rVV10 released this share of a whole cycle's measured heat, which includes the film's condensation: 72% for Al₂O₃. RPBE has no dispersion term, so can put a state that dispersion binds, as it does a large adsorbed molecule, far too high. The methods' agreement is therefore also counted without it."}, {"for": ["α-cristobalite SiO₂(101) with 4.9 single silanols per nm²", "β-Si₃N₄(0001) with 6.0 NH₂ and 6.0 NH per nm²"], "about": "Plane-wave PAW DFT on slabs in the DFT code, with no zero-point terms. A learned potential proposed the structures, r²SCAN+rVV10 converged them, and any other method is a single point on those. This sort of step missed our check against measurements. Against 4 measured apparent activation energies, of silanes with silica's OH and of water with Al–CH₃, with zero-point terms added, r²SCAN+rVV10 was off by 0.27 eV on average (31% of their mean size), and too low in 2. On the same structures the error was 0.26 eV (30%) in HSE06-D3(BJ), 0.28 eV (33%) in rev-vdW-DF2, 0.48 eV (56%) in RPBE. Of 5 differences over 0.3 eV between those cases, r²SCAN+rVV10 had the right sign in 3, and was off by 0.45 eV (55%) on average. One reference was measured in supercritical CO₂, and one is our slope through two measured rates. No barrier of a metal precursor, or on a nitride, was checked. As a rough test of energies, one molecule's ligand exchanges in r²SCAN+rVV10 released this share of a whole cycle's measured heat, which includes the film's condensation: 72% for Al₂O₃. RPBE has no dispersion term, so can put a state that dispersion binds, as it does a large adsorbed molecule, far too high. The methods' agreement is therefore also counted without it. A value “on a cluster” is a hybrid's on the slab, corrected to the named method on a cluster that is cut from it, and so isn't independent of that hybrid's."}], "members": [{"member": "amorphous SiO₂ with 4.1 OH per nm²", "note": "Its own record lists a doubt. It lies at whichever site of one amorphous patch its own search chose, so a difference from another member can be that of their sites.", "r²SCAN+rVV10": -1.3, "HSE06-D3(BJ)": -1.28, "rev-vdW-DF2": -1.23, "RPBE": -0.18, "ωB97M-V": -1.21}, {"member": "α-cristobalite SiO₂(101) with 4.9 single silanols per nm²", "r²SCAN+rVV10": -0.98, "CCSD(T) on a cluster": -0.96, "HSE06-D3(BJ)": -0.99, "rev-vdW-DF2": -0.91, "RPBE": 0.05, "ωB97M-V": -0.95}, {"member": "β-Si₃N₄(0001) with 6.0 NH₂ and 6.0 NH per nm²", "r²SCAN+rVV10": -0.6, "CCSD(T) on a cluster": -0.64, "HSE06-D3(BJ)": -0.65, "rev-vdW-DF2": -0.53, "RPBE": 0.31, "ωB97M-V": -0.64}], "agreement": {"margin": 0.03, "all methods but RPBE and CCSD(T) on a cluster": {"on_each_member's_sign": {"agree": 3, "disagree": 0}, "on_each_pair's_order": {"agree": 3, "disagree": 0}}, "all methods": {"on_each_member's_sign": {"agree": 1, "disagree": 2}, "on_each_pair's_order": {"agree": 3, "disagree": 0}}, "HSE06-D3(BJ) against r²SCAN+rVV10": {"on_each_member's_sign": {"agree": 3, "disagree": 0}, "on_each_pair's_order": {"agree": 3, "disagree": 0}, "mean_difference": -0.0133, "mean_absolute_difference_as_percent_of_the_mean_size": 2.8, "mean_absolute_difference_in_changes_between_members_as_percent_of_their_mean_size": 10.0}, "rev-vdW-DF2 against r²SCAN+rVV10": {"on_each_member's_sign": {"agree": 3, "disagree": 0}, "on_each_pair's_order": {"agree": 3, "disagree": 0}, "mean_difference": 0.07, "mean_absolute_difference_as_percent_of_the_mean_size": 7.3, "mean_absolute_difference_in_changes_between_members_as_percent_of_their_mean_size": 0.0}, "ωB97M-V against r²SCAN+rVV10": {"on_each_member's_sign": {"agree": 3, "disagree": 0}, "on_each_pair's_order": {"agree": 3, "disagree": 0}, "mean_difference": 0.0267, "mean_absolute_difference_as_percent_of_the_mean_size": 5.6, "mean_absolute_difference_in_changes_between_members_as_percent_of_their_mean_size": 18.6}, "RPBE against r²SCAN+rVV10": {"on_each_member's_sign": {"agree": 1, "disagree": 2}, "on_each_pair's_order": {"agree": 3, "disagree": 0}, "mean_difference": 1.02, "mean_absolute_difference_as_percent_of_the_mean_size": 106.2, "mean_absolute_difference_in_changes_between_members_as_percent_of_their_mean_size": 30.0}, "CCSD(T) on a cluster against r²SCAN+rVV10": {"on_each_member's_sign": {"agree": 2, "disagree": 0}, "on_each_pair's_order": {"agree": 1, "disagree": 0}, "mean_difference": -0.01, "mean_absolute_difference_as_percent_of_the_mean_size": 3.8, "mean_absolute_difference_in_changes_between_members_as_percent_of_their_mean_size": 15.8}}}, {"quantity": "the reaction energy, in eV", "methods_and_checks": [{"for": ["amorphous SiO₂ with 4.1 OH per nm²"], "about": "Plane-wave PAW DFT on slabs in the DFT code, with no zero-point terms. A learned potential proposed the structures, r²SCAN+rVV10 converged them, and any other method is a single point on those. This sort of step missed our check against measurements. Against 4 measured apparent activation energies, of silanes with silica's OH and of water with Al–CH₃, with zero-point terms added, r²SCAN+rVV10 was off by 0.27 eV on average (31% of their mean size), and too low in 2. On the same structures the error was 0.26 eV (30%) in HSE06-D3(BJ), 0.28 eV (33%) in rev-vdW-DF2, 0.48 eV (56%) in RPBE. Of 5 differences over 0.3 eV between those cases, r²SCAN+rVV10 had the right sign in 3, and was off by 0.45 eV (55%) on average. One reference was measured in supercritical CO₂, and one is our slope through two measured rates. No barrier of a metal precursor, or on a nitride, was checked. As a rough test of energies, one molecule's ligand exchanges in r²SCAN+rVV10 released this share of a whole cycle's measured heat, which includes the film's condensation: 72% for Al₂O₃. RPBE has no dispersion term, so can put a state that dispersion binds, as it does a large adsorbed molecule, far too high. The methods' agreement is therefore also counted without it."}, {"for": ["α-cristobalite SiO₂(101) with 4.9 single silanols per nm²", "β-Si₃N₄(0001) with 6.0 NH₂ and 6.0 NH per nm²"], "about": "Plane-wave PAW DFT on slabs in the DFT code, with no zero-point terms. A learned potential proposed the structures, r²SCAN+rVV10 converged them, and any other method is a single point on those. This sort of step missed our check against measurements. Against 4 measured apparent activation energies, of silanes with silica's OH and of water with Al–CH₃, with zero-point terms added, r²SCAN+rVV10 was off by 0.27 eV on average (31% of their mean size), and too low in 2. On the same structures the error was 0.26 eV (30%) in HSE06-D3(BJ), 0.28 eV (33%) in rev-vdW-DF2, 0.48 eV (56%) in RPBE. Of 5 differences over 0.3 eV between those cases, r²SCAN+rVV10 had the right sign in 3, and was off by 0.45 eV (55%) on average. One reference was measured in supercritical CO₂, and one is our slope through two measured rates. No barrier of a metal precursor, or on a nitride, was checked. As a rough test of energies, one molecule's ligand exchanges in r²SCAN+rVV10 released this share of a whole cycle's measured heat, which includes the film's condensation: 72% for Al₂O₃. RPBE has no dispersion term, so can put a state that dispersion binds, as it does a large adsorbed molecule, far too high. The methods' agreement is therefore also counted without it. A value “on a cluster” is a hybrid's on the slab, corrected to the named method on a cluster that is cut from it, and so isn't independent of that hybrid's."}], "members": [{"member": "amorphous SiO₂ with 4.1 OH per nm²", "note": "Its own record lists a doubt. It lies at whichever site of one amorphous patch its own search chose, so a difference from another member can be that of their sites.", "r²SCAN+rVV10": -2.22, "HSE06-D3(BJ)": -2.18, "rev-vdW-DF2": -2.08, "RPBE": -1.09, "ωB97M-V": -2.21}, {"member": "α-cristobalite SiO₂(101) with 4.9 single silanols per nm²", "r²SCAN+rVV10": -2.1, "HSE06-D3(BJ)": -2.09, "rev-vdW-DF2": -1.98, "RPBE": -1.22, "ωB97M-V": -2.07}, {"member": "β-Si₃N₄(0001) with 6.0 NH₂ and 6.0 NH per nm²", "r²SCAN+rVV10": -1.12, "CCSD(T) on a cluster": -1.21, "HSE06-D3(BJ)": -1.18, "rev-vdW-DF2": -0.98, "RPBE": 0.07, "ωB97M-V": -1.17}], "agreement": {"margin": 0.03, "all methods but RPBE and CCSD(T) on a cluster": {"on_each_member's_sign": {"agree": 3, "disagree": 0}, "on_each_pair's_order": {"agree": 3, "disagree": 0}}, "all methods": {"on_each_member's_sign": {"agree": 2, "disagree": 1}, "on_each_pair's_order": {"agree": 2, "disagree": 1}}, "HSE06-D3(BJ) against r²SCAN+rVV10": {"on_each_member's_sign": {"agree": 3, "disagree": 0}, "on_each_pair's_order": {"agree": 3, "disagree": 0}, "mean_difference": -0.00333, "mean_absolute_difference_as_percent_of_the_mean_size": 2.0, "mean_absolute_difference_in_changes_between_members_as_percent_of_their_mean_size": 9.1}, "rev-vdW-DF2 against r²SCAN+rVV10": {"on_each_member's_sign": {"agree": 3, "disagree": 0}, "on_each_pair's_order": {"agree": 3, "disagree": 0}, "mean_difference": 0.133, "mean_absolute_difference_as_percent_of_the_mean_size": 7.4, "mean_absolute_difference_in_changes_between_members_as_percent_of_their_mean_size": 1.8}, "ωB97M-V against r²SCAN+rVV10": {"on_each_member's_sign": {"agree": 3, "disagree": 0}, "on_each_pair's_order": {"agree": 3, "disagree": 0}, "mean_difference": -0.00333, "mean_absolute_difference_as_percent_of_the_mean_size": 1.7, "mean_absolute_difference_in_changes_between_members_as_percent_of_their_mean_size": 7.3}, "RPBE against r²SCAN+rVV10": {"on_each_member's_sign": {"agree": 2, "disagree": 1}, "on_each_pair's_order": {"agree": 2, "disagree": 1}, "mean_difference": 1.07, "mean_absolute_difference_as_percent_of_the_mean_size": 58.8, "mean_absolute_difference_in_changes_between_members_as_percent_of_their_mean_size": 28.2}}}]}